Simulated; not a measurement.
{"formula": "YFe2Br8", "space_group": "Cm", "property": "refractive index and optical absorption", "method": {"name": "r²SCAN+U+rVV10 by independent particles, moved to HSE06's gap, without excitons, local fields, phonons or spin–orbit coupling", "program": "dft", "known_error": "We have no test on magnets, and in our tests on 54 other crystals with direct gaps over 1.2 eV, it missed the refractive index measured below the gap by 3% on average."}, "notes": ["In a magnet one shift for all transitions is crude, and those within an ion's own shell, which colour many such crystals, are missing. Local fields would lower the index and the absorption most for light polarised perpendicular to its chains.", "The onsets share the error of HSE06's gap. In our tests on 44 magnetic insulators of 3d metals, HSE06 missed the measured gap, mostly an edge of absorption, by 0.7 eV on average, and was usually too wide.", "The remaining notes are on the crystal's structure and ground state.", "In our tests on five chlorides and bromides, the gap in r²SCAN with a U was up to 1.5 eV too narrow.", "r²SCAN+U+rVV10 can choose the wrong magnetic order, or give one to a crystal that really has none.", "With a U, an order of the d orbitals can distort a crystal far more than it really does."], "caution": "Some of these results are doubtful; see the notes after them.", "values": {"refractive_index_at_long_wavelengths": 1.99, "electronic_permittivity": 3.96, "refractive_index_at_589_nm": 2.1, "refractive_index_at_589_nm_by_polarisation": {"at 32° from c": 2.03, "along b": 2.11, "at 35° from a": 2.16}, "birefringence_at_long_wavelengths": 0.136, "birefringence_at_589_nm": 0.126, "abbe_number": null, "onset_of_direct_absorption_at_1_per_μm_eV": 1.75, "onset_above_band_gap_eV": 0.05, "onset_of_direct_absorption_at_10_per_μm_eV": 2.87, "direct_absorption_at_589_nm_per_μm": 4.0, "efficiency_of_an_ideal_solar_cell_0.5_μm_thick_by_direct_absorption_percent": 25.2}, "structure": {"cell": {"a": 13.752, "b": 7.873, "c": 6.467, "beta": 92.94}, "sites": [["Y", "2a", 0, 0, 0], ["Fe", "2a", 0.1755, 0, 0.6439], ["Fe", "2a", 0.815, 0, 0.3948], ["Br", "2a", 0.1654, 0, 0.2591], ["Br", "2a", 0.3377, 0, 0.77], ["Br", "2a", 0.6564, 0, 0.2707], ["Br", "2a", 0.8158, 0, 0.7635], ["Br", "4b", 0.0747, 0.2464, 0.76], ["Br", "4b", 0.4039, 0.2649, 0.2635]], "relaxed_in": "r²SCAN+U+rVV10 (U = 2.5 eV on Fe)", "starting_structure": "a calculated one from the Alexandria database"}, "ground_state": {"method": "r²SCAN+U+rVV10", "program": "dft", "energy_above_hull_meV_per_atom": 88, "magnetic_order": "antiferromagnetic"}, "notes_on_the_results": {"notes": ["Every transition is moved up by 0.51 eV, which makes the least direct gap 1.70 eV, as in HSE06. That is also its band gap.", "The transition across r²SCAN+U+rVV10's least direct gap is forbidden or nearly so: its Kane energy 2|p|²/m is under 0.01 eV. No transition at that point up to 3.0 eV higher has a mean Kane energy of 1 eV.", "Some polarisation reaches 1 per μm at 1.74 eV, and at 2.00 eV all of them do, a spread of 0.26 eV. The first polarisation lies at 38° from a and the last at 35° from a, 73° apart. In between, the strongest absorption falls back to 1.1 per μm, at 1.88 eV.", "Up to 9 eV, the mean ε₂, smoothed by 0.1 eV, has peaks of 0.75 at 2.1 eV, 1.6 at 3.0 eV, 1.5 at 4.3 eV and 3.0 at 6.3 eV.", "Light of 589 nm lies above the direct gap, so the index there is the real part of a complex one, which we haven't tested and which can change fast with the wavelength. The mean index rises by 0.0263 from 656 to 486 nm, for an Abbe number of 41.8, which doesn't count, since the crystal absorbs at or near those wavelengths.", "Sunlight (AM1.5G) offers 22.5 mA/cm² above the band gap of 1.70 eV, of which a film 500 nm thick on a mirror, with no reflection at its front, absorbs 19.6. With only the radiative loss of a perfect absorber with that gap, a film's efficiency would be 25.2%.", "The remaining notes are on the crystal's structure and ground state.", "The crystal's relaxation began in space group C2/m with 11 atoms in the primitive cell, and didn't keep that symmetry."]}, "run_times": {"this_property": ["HSE06 single point with band energies (22 atoms, 18 k-points, bands at 6 k-points, spin-polarised): 91 s on 32 vCPUs (Intel Xeon).", "r²SCAN+U+rVV10 single point with independent-particle optics (22 atoms, 60 k-points, 30-point k-mesh for the optics, 250 bands, k·p interpolation between the k-points, spin-polarised): 74 s on 16 vCPUs (AMD EPYC).", "r²SCAN+U+rVV10 single point with independent-particle optics (22 atoms, 60 k-points, 1 k-point for the optics, 66 empty bands, spin-polarised): 61 s on 16 vCPUs (AMD EPYC).", "Together these used 85 vCPU-minutes."]}}